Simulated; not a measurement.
{"formula": "Ta3Nb4Co6", "space_group": "R-3m", "property": "relaxed structure and formation energy", "method": {"name": "r²SCAN", "program": "dft", "known_error": "On magnetic metals in our tests, it missed measured formation enthalpies by 0.08 eV per atom and volumes by 2% on average. Its competing phases and elements may have used any of our builds. Put on one zero, their energies agreed within 0.13 meV per atom in nine of ten, but about one magnetic run in fifty ended in another state."}, "notes": ["A learned potential took the relaxation's first steps, and DFT finished it. No distortion of lower symmetry was looked for, except any that an order of spins or orbitals brings, so the crystal may be unstable against one.", "The values with spin–orbit coupling rest on a further run, with no atom moved and the spins started along c. All the others leave it out.", "The hull is built from a list of measured and predicted phases of these elements, in the same method. Most of those were relaxed by a learned potential and then loosely by DFT, which in a few left the potential's cell as it was.", "In our tests the cohesive energies of 22 transition metals missed by 0.4 eV per atom on average, and a compound carries its elements' errors in proportion.", "The states at the Fermi level are averaged over about 0.1 eV.", "A label such as Ta1 counts that element's sites, in the structure's order.", "The formation energy is relative to bcc Ta, bcc Nb and ferromagnetic fcc Co (lower in r²SCAN than its usual form).", "r²SCAN puts the magnetic metals Cr, Fe and Co too low in energy beside many of their compounds, so one that has been made can seem unstable, most of all where that element is among its competing phases. In our tests, the formation energies of CoSb, Co₂P, Zr₂Co, HfCo₂, FeGe, FeSi and Cr₃Si lay about 0.1 to 0.2 eV per atom above measured ones, but those of Pt's alloys with Cr or Fe (CrPt₃, FePt, FePt₃ and Fe₃Pt) lay about as far below.", "r²SCAN can give a metal moments that are too large, or that the real one lacks, and can choose the wrong order."], "caution": "Some of these results are doubtful; see the notes after them.", "values": {"formation_energy_eV_per_atom": -0.114, "energy_above_hull_meV_per_atom": 43, "cohesive_energy_eV_per_atom": 6.11, "band_gap_eV": 0.0, "states_at_fermi_level_per_eV_per_atom": 0.89, "unenhanced_sommerfeld_coefficient_mJ_per_K2_per_mol_of_atoms": 2.1, "density_g_per_cm3": 11.31, "volume_Å3_per_atom": 14.32, "magnetic_order": "antiferromagnetic", "kind_of_order_is_decided_in_this_method": true, "net_moment_μB_per_formula_unit": 0.0, "formation_energy_with_spin_orbit_eV_per_atom": -0.118, "band_gap_with_spin_orbit_eV": 0.0, "states_at_fermi_level_with_spin_orbit_per_eV_per_atom": 0.9, "dimensions_of_bonding": 3, "is_polar": false, "nearest_neighbours_Å": {"Co–Co": 2.42, "Ta–Co": 2.54, "Ta–Ta": 2.66, "Nb–Co": 2.72, "Ta–Nb": 2.74}, "neighbours": {"Ta1": "6 Co at 2.54 Å and 6 Nb at 2.87 Å [icosahedron]", "Ta2": "1 Ta at 2.66 Å, 6 Co at 2.66 Å and 7 Nb (1 at 2.74, 3 at 3.14 and 3 at 3.16 Å)", "Nb1": "6 Co (3 at 2.72 and 3 at 2.73 Å), 3 Nb at 2.86 Å and 6 Ta (3 at 3.14 and 3 at 3.16 Å)", "Nb2": "4 Ta (1 at 2.74 and 3 at 2.87 Å), 9 Co (3 at 2.77 and 6 at 3.03 Å) and 3 Nb at 2.93 Å", "Co": "4 Co (2 at 2.42 and 2 at 2.53 Å), 3 Ta (1 at 2.54 and 2 at 2.66 Å) and 5 Nb at 2.72 to 3.03 Å [icosahedron]"}, "lowest_mixture_of_other_formulas": [{"formula": "TaCo", "space_group": "Pm-3m", "share_of_atoms": 0.462, "formation_energy_eV_per_atom": -0.207, "structure_is_from": "the Materials Project"}, {"formula": "NbCo", "space_group": "Pm-3m", "share_of_atoms": 0.308, "formation_energy_eV_per_atom": -0.127, "structure_is_from": "the Materials Project"}, {"formula": "Nb2Co", "space_group": "I4/mcm", "share_of_atoms": 0.231, "formation_energy_eV_per_atom": -0.094, "structure_is_by_analogy": true}], "energy_above_that_mixture_meV_per_atom": 43}, "structure": {"cell": {"a": 4.945, "c": 26.369}, "sites": [["Ta", "3a", 0, 0, 0], ["Ta", "6c", 0, 0, 0.4496], ["Nb", "6c", 0, 0, 0.1656], ["Nb", "6c", 0, 0, 0.3457], ["Co", "18h", 0.1629, 0.8371, 0.7453]], "relaxed_in": "r²SCAN", "before_relaxation": {"source": "a calculated one from the Open Quantum Materials Database", "space_group": "R-3m", "cell": {"a": 4.953, "c": 26.251}, "sites": [["Ta", "3a", 0, 0, 0], ["Ta", "6c", 0, 0, 0.4493], ["Nb", "6c", 0, 0, 0.1665], ["Nb", "6c", 0, 0, 0.3463], ["Co", "18h", 0.1629, 0.8371, 0.7451]]}}, "notes_on_the_results": {"notes": ["Another structure of this formula, one from OQMD in space group R-3m too but with its atoms arranged differently, lies 9 meV per atom below the crystal. That structure has a formation energy of −0.123 eV per atom and 14.3 Å³ per atom, and is listed with 13 atoms in its primitive cell. On its own mesh of k-points, that structure's gap is zero in r²SCAN.", "In its magnetic order, a distortion strains the crystal by up to 1.5% and shifts atoms by up to 0.01 Å, which is averaged out in the structure that is given."]}, "run_times": {"relaxation_and_ground_state": ["The learned potential PET-OMat, first guess at the structure, which DFT may not use (13 atoms): 7 s on 4 vCPUs (Intel Xeon).", "r²SCAN single point, 5 runs (13 atoms): from 12 s (256 k-points, light settings) to 38 s (256 k-points, spin-polarised, light settings) on 4 vCPUs (AMD EPYC), summing to 1.8 min.", "r²SCAN single point, 22 runs (spin-polarised): from 13 s (13 atoms, 256 k-points, light settings) to 2.7 min (26 atoms, 256 k-points) on 16 vCPUs, summing to 17 min.", "r²SCAN relaxation, 7 runs: from 12 s (13 atoms, 256 k-points, 6 steps) to 3.8 min (26 atoms, 120 k-points, spin-polarised, 7 steps) on 16 vCPUs, summing to 8.3 min.", "r²SCAN single point (13 atoms, 256 k-points, spin-polarised, light settings): 3.1 min on 16 vCPUs (AMD EPYC).", "r²SCAN single point with band energies (13 atoms, 512 k-points, bands at 339 k-points, spin-polarised): 1.7 min on 16 vCPUs (AMD EPYC).", "r²SCAN single point with density of states (13 atoms, 108 k-points, 864-point k-mesh for the density of states, spin-polarised): 55 s on 16 vCPUs (AMD EPYC).", "r²SCAN+SOC single point with density of states (13 atoms, 108 k-points, 864-point k-mesh for the density of states): 3.0 min on 16 vCPUs (AMD EPYC).", "Together these used 9.3 vCPU-hours."]}}